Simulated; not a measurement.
{"defect": "one of the stack's own As–As bonds", "passivant": "N", "place": "1.2 Å into the In₀.₅Ga₀.₅As from interface 1, the upper As-terminated (001) face of In₀.₅Ga₀.₅As under Al₂O₃", "stack": "Al₂O₃ on As-terminated In₀.₅Ga₀.₅As(001)", "series": ["the passivants of one bond (at As100–As103, one of the stack's own As–As bonds) in a stack of Al₂O₃ on As-terminated In₀.₅Ga₀.₅As(001), by the passivant"], "model": "The clean cell has 247 atoms and is 11.8 × 11.7 Å in the plane. It repeats 20 Å of In₀.₅Ga₀.₅As and 12 Å of amorphous Al₂O₃, with no vacuum. The cell is a periodic stack of 20 Å of In₀.₅Ga₀.₅As(001), at its own r²SCAN lattice in the plane, and 12 Å of amorphous Al₂O₃, of about 3.2 g/cm³. The alloy is ordered, with In and Ga in alternate planes that are normal to the interface. The channel's two faces have 13 As–Al and 4 As–H bonds, and 4 As–As between their own atoms. The film has just enough oxygen to close every shell. The learned potentials NEP89 and PET-MAD melted the film and cooled it over about 110 ps, with restraints that kept the faces' chosen bonds, the layers and a small dipole, and kept it from crystallising. It was chosen from several such quenches for a clean gap and a weak field in the channel, in r²SCAN. r²SCAN made and undid 12 defects in it, to let it settle, and relaxed its atoms and its period. A real interface has many local structures, and this is only one model. Its faces' As was allowed to bond to the film's metal but not to O, which sets a large dipole. Seven As atoms there are threefold. In HSE06 the film's bands, and probably its defects' levels with them, lie 1.7 eV lower against the channel than on a cation-terminated (001) face, and the barrier for electrons is 1.1 eV in place of 2.8. Measured barriers are nearer the latter.", "method": "Plane-wave PAW DFT in our DFT code, with waves that fade out about a cutoff of 510 eV and end at 561, the one k-point (¼, ¼, ¼) and 0.01 eV of Gaussian smearing. The meta-GGA r²SCAN and the screened hybrid HSE06 each relaxed all the atoms, at a fixed lattice. The learned potential PET-MAD, which knows no charge, relaxed 44 starts of the bare defect and 89 with the passivant, and proposed their forms. Rough neutral single points, and then the relaxed states' orbitals, suggested which charges could be stable with the Fermi level between about -1.6 and 1.4 eV on HSE06's scale below. No charge past ±4 was tried, nor past ±2 in a cell that differs from the clean one only by an O atom or an added H. r²SCAN relaxed the likeliest forms, and any that were built by rule, with the charge +2, +1 or 0 when bare and +3, +2, +1, 0, −1, −2 or −3 with the passivant. In each charge that the bare defect or the passivated one held, it also relaxed any new form among the lowest two that another learned potential found from those forms and 32 or more distortions. For the bare and the passivated defect that search had two rounds, whose starts and forms are counted together, repeats included. The second had more and other distortions, and handed up to twice as many forms to r²SCAN. In the end each charge's Gaussian was moved across the layers from the defect's centre, by its fitted dipole over that charge and by 4 Å at most. The dipole was fitted again there, and that correction is the one used unless it gave a lower energy. The forms were then ranked again. HSE06 relaxed the lowest of them, and further starts. Each charge's lowest state was then solved again with a free spin and a search for lower electronic states. A charge counts only if it stays at the defect, and its periodic images are removed by this study's own solution of Komsa and Pasquarello's model for layered dielectrics. The single points are only of the charges that HSE06 holds. So small a cell can't show a shallow level. A layer's band edges are calculated apart, in the same functional on a k-mesh, and lined up by the potential at its inner atoms. They are the bulk material's, and lack a thin layer's confinement, though a monolayer's are those of the lone sheet. A crystal's have r²SCAN's shift from spin–orbit coupling, which nothing else has, and a glass's lie in the tails of its bands. No energy has vibrations or temperature.", "known_errors": "Against 10 measured activation energies of H₂'s reaction with dangling bonds and of the H's loss, with zero-point terms, HSE06 was 0.35 eV off on average (16% of their size). That missed our marks, but beat predicting no change between like cases. The others' mean misses were: HISS 0.36 eV (17%), r²SCAN 0.39 eV (18%). At the Si and Ge of a channel, its barriers counted from H₂ in the gas were on average 0.33 eV too low (21%), and its energies to free an H atom 0.48 eV too high (18%). Some of the measured barriers count from H₂ dissolved in the oxide, which could move that first error by 0.1 eV (6%) either way. Those are all in Si, SiGe, SiC or SiO₂, and no other material's, passivant's or step's energy was checked. r²SCAN's anharmonic X–H stretches were on average 2.6% from 12 measured ones, some of them on free surfaces. That failed our check, as it did no better between like cases than predicting no change. Against 10 measured levels of dangling bonds at Si and SiC under SiO₂, HSE06 was 0.58 eV off on average (28% of the gap). That failed our check, as it did no better between like cases than predicting no change. On Si its +1/0 levels were on average 0.31 eV too low (28%), and its 0/−1 levels 0.13 eV too high (12%). On SiC those of a C adatom over a second-layer C, which may not be the measured centre, were 2.01 eV too high (62%). Against 46 measured levels of main-group defects in bulk crystals, placed in the middle of such stacks' channels, HSE06 gave a value for 43, and was 0.13 eV off on average (7% of the gap). That missed our marks, but beat predicting no change between like cases. Against 24 measured levels of transition metals placed likewise, HSE06 was 0.18 eV off on average (13% of the gap). That passed our check. Against 9 measured levels in insulators, which are less surely assigned, HSE06 gave a value for 7, and was 0.54 eV off on average (8% of the insulator's calculated gap), mostly too low. That missed our marks, but beat predicting no change between like cases. Against 36 measured valence offsets at insulators, HSE06 was 0.73 eV off on average (36% of their size), mostly too low. That missed our marks, but beat predicting no change between like cases. HSE06's isotropic hyperfine couplings were a median of 22% from 9 measured ones. That missed our marks, but beat predicting no change between like cases. This stack's HSE06 barrier for holes from In₀.₅Ga₀.₅As into amorphous Al₂O₃, as a mean over its interfaces, is 1.17 eV (44%) over one laboratory's measurement. This stack's HSE06 barrier for electrons from the valence edge of In₀.₅Ga₀.₅As into amorphous Al₂O₃, as a mean over its interfaces, is 1.76 eV (52%) under the median of 2 laboratories' measurements. A 4×4 k-mesh moved r²SCAN's formation energies of seven defects by up to 0.03 eV (about 1%) in a stack on Si that is 12 Å wide, and a Si vacancy's by 0.18 eV (about 5%) in one of 11 Å. The search for forms had one round unless the method says two, and it can miss a lower one, above all in a glass. After one round, a harder search put some charge over 0.1 eV lower in r²SCAN in 18 of 70 random defects, by 0.55 eV on average (19% of those formation energies) and up to 1.3. After two, a third round did so in 8 of 50 others, by 0.47 eV on average (23% of those formation energies) and up to 1.0. A state with fewer than two unpaired electrons had our DFT code's light search for lower electronic states, and its standard one lowered none of 180 such states. In 139 defects, VASP's r²SCAN levels on the same structures differed by 0.02 eV on average (0.8% of the first layer's HSE06 gap). In 73 cases drawn at random, a wider search from another seed found a passivated form over 0.1 eV lower in r²SCAN for 21, by up to 3.44 eV (74% of its binding energy). In 69 cases, VASP's r²SCAN binding energy on the same structures differed by 0.03 eV on average (0.5%).", "notes": ["Bare: At a level outside the gap of In₀.₅Ga₀.₅As, one of the two charges would in time give its carrier to those bands. It stays at the defect here, since this thin cell's gap is wider or its own atoms hold it.", "With the passivant: In HSE06 these atoms have left their sites in the clean stack, by up to 1.7 Å: in charge +1, As100 and As103; in charge 0, As100. The energies and levels of such a charge include that rearrangement.", "With the passivant: In charge −1 the atoms ended in different forms in HSE06 and r²SCAN, so part of their difference is one of structure."], "conventions": "Edges, levels and orbitals count from each functional's own valence edge of In₀.₅Ga₀.₅As, where that layer comes nearest to the bare defect. A built-in field makes that edge vary with depth, which moves any energy that changes the charge. A binding energy is what it takes to remove the passivant, and a reaction energy is negative where passivation gives energy off. An energy at an edge or at mid-gap has the Fermi level there in In₀.₅Ga₀.₅As, and each defect in its lowest held charge. Atoms keep their numbers in the clean stack, added ones follow those, and z runs across the layers. Each near atom is at its periodic image nearest the defect, so a bond may cross the cell's edge. An IAO charge is an atom's charge in our DFT code's intrinsic atomic orbitals.", "band_edges_eV": {"HSE06": {"In₀.₅Ga₀.₅As": {"valence": 0.0, "conduction": 0.52}, "amorphous Al₂O₃": {"valence": -4.07, "conduction": 1.37}}, "HISS": {"In₀.₅Ga₀.₅As": {"valence": 0.0, "conduction": 0.84}, "amorphous Al₂O₃": {"valence": -4.67, "conduction": 1.84}}, "TASK": {"In₀.₅Ga₀.₅As": {"valence": 0.0, "conduction": 0.83}, "amorphous Al₂O₃": {"valence": -3.77, "conduction": 2.35}}, "r²SCAN": {"In₀.₅Ga₀.₅As": {"valence": 0.0, "conduction": 0.19}, "amorphous Al₂O₃": {"valence": -3.41, "conduction": 0.96}}, "G₀W₀ from HSE06, in the bulk crystal, on HSE06's scale, with no like correction to the defect's levels": {"known_error": "G₀W₀'s edges aren't shown to be better than the hybrids'. It has no vertex terms or vibrations, its gap of Si is 1.41 eV, or 26% over the 1.12 measured at room temperature, and a start from r²SCAN made seven crystals' gaps 6 to 15% narrower.", "In₀.₅Ga₀.₅As": {"valence": -0.53, "conduction": 0.14}}}, "binding_energy_eV": {"against a free N atom": {"with both in charge +1": {"HSE06": 3.79, "HISS": 3.52, "r²SCAN": 3.9}, "with both in charge 0": {"HSE06": 3.38, "HISS": 3.37, "r²SCAN": 3.54}, "at the valence edge": {"HSE06": 3.61, "HISS": 3.52, "r²SCAN": 3.55}, "at mid-gap": {"HSE06": 3.38, "HISS": 3.37, "r²SCAN": 3.57}, "at the conduction edge": {"HSE06": 3.64, "HISS": 3.63, "r²SCAN": 3.67}}}, "reaction_energy_at_mid-gap_eV": {"exchanging atoms with N₂ molecules": {"HSE06": 1.52, "HISS": 1.31, "r²SCAN": 1.21}, "from NH₃, giving off 3/2 H₂": {"HSE06": 2.63, "HISS": 2.54, "r²SCAN": 2.2}}, "effect on the gap of In₀.₅Ga₀.₅As": {"bare, it is neutral across the gap; with the passivant, it has a deep level in the gap": ["HSE06", "TASK", "r²SCAN"], "bare, it has a deep level in the gap; with the passivant, it has a deep level in the gap": ["HISS"]}, "lowest_held_charges_as_the_Fermi_level_rises_through_that_gap": {"bare": {"HSE06": ["0"], "HISS": ["+1", "0"], "TASK": ["0"], "r²SCAN": ["0"]}, "passivated": {"HSE06": ["+1", "0", "−1"], "HISS": ["+1", "0", "−1"], "TASK": ["+1", "−1"], "r²SCAN": ["+1", "0", "−1"]}}, "charge_transition_levels_eV": {"bare": {"+2/+1": {"HSE06": -0.21, "HISS": -0.21, "TASK": -0.35}, "+1/0": {"HSE06": -0.18, "HISS": 0.06, "TASK": -0.21, "r²SCAN": -0.34}}, "passivated": {"+1/0": {"HSE06": 0.22, "HISS": 0.21, "TASK": 0.49, "r²SCAN": 0.01}, "0/−1": {"HSE06": 0.26, "HISS": 0.58, "TASK": -0.28, "r²SCAN": 0.07}}}, "agreement_of_the_functionals": {"spread_of_the_binding_energy_at_mid-gap": "0.20 eV, or 6% of HSE06's binding energy", "all_give_the_reaction_with_the_elements_one_sign": true}, "bare_at_mid-gap_in_HSE06": [{"charge": "0", "net_spin_moment_mu_B": 0, "atoms": [{"atom": "As100", "bonds_angstrom": {"As103": 2.523, "Ga92": 2.531, "In93": 2.626}, "bond_angles_degrees": [96.9, 97.4, 105.5], "iao_charge": -0.14, "iao_charge_in_the_clean_stack": -0.14}, {"atom": "As103", "bonds_angstrom": {"Al171": 2.424, "As100": 2.523, "Ga96": 2.638, "In95": 2.66}, "bond_angles_degrees": [90.1, 107.3, 110.3, 111.0, 115.7, 119.7], "iao_charge": -0.18, "iao_charge_in_the_clean_stack": -0.18}], "distances_across_the_defect_angstrom": {"As100–As103": 2.52}, "largest_move_of_a_host_atom_angstrom": {"within 5 Å": 0.0, "beyond": 0.01}, "included_correction_for_periodic_images_eV": 0.0}], "passivated_in_HSE06": [{"charge": "+1", "net_spin_moment_mu_B": 0, "atoms": [{"atom": "N248", "bonds_angstrom": {"Al171": 1.826, "As103": 1.851, "In95": 2.169}, "bond_angles_degrees": [104.5, 120.9, 131.7], "iao_charge": -0.96}, {"atom": "As100", "bonds_angstrom": {"Ga92": 2.466, "As97": 2.489, "In93": 2.621}, "bond_angles_degrees": [91.9, 96.9, 100.3], "iao_charge": -0.12, "iao_charge_in_the_clean_stack": -0.14}, {"atom": "As103", "bonds_angstrom": {"N248": 1.851, "Ga96": 2.395, "As87": 2.496}, "bond_angles_degrees": [92.9, 110.5, 117.7], "iao_charge": 0.37, "iao_charge_in_the_clean_stack": -0.18}, {"atom": "As87", "bonds_angstrom": {"As103": 2.496, "Ga78": 2.561, "In93": 2.604, "In79": 2.619}, "bond_angles_degrees": [81.5, 110.5, 111.0, 111.3, 112.8, 125.1], "iao_charge": -0.15, "iao_charge_in_the_clean_stack": -0.17}, {"atom": "Ga96", "bonds_angstrom": {"As88": 2.381, "As103": 2.395, "As104": 2.413}, "bond_angles_degrees": [107.6, 121.0, 131.4], "iao_charge": 0.15, "iao_charge_in_the_clean_stack": 0.07}, {"atom": "In95", "bonds_angstrom": {"N248": 2.169, "As84": 2.626, "As98": 2.741, "As85": 2.746}, "bond_angles_degrees": [88.4, 98.3, 104.1, 112.5, 122.6, 129.5], "iao_charge": 0.48, "iao_charge_in_the_clean_stack": 0.25}, {"atom": "Al171", "bonds_angstrom": {"O145": 1.792, "N248": 1.826, "O151": 1.855, "O246": 1.863}, "bond_angles_degrees": [83.1, 95.4, 98.0, 110.5, 134.4, 139.9], "iao_charge": 1.26, "iao_charge_in_the_clean_stack": 1.11}, {"atom": "O191", "bonds_angstrom": {"Al210": 1.723, "Al114": 1.726}, "bond_angles_degrees": [131.3], "iao_charge": -0.95, "iao_charge_in_the_clean_stack": -0.89}], "distances_across_the_defect_angstrom": {"As100–As103": 3.97}, "new_bonds_angstrom": {"As87–As103": 2.5, "In95–N248": 2.17, "As97–As100": 2.49, "As103–N248": 1.85, "Al171–N248": 1.83}, "broken_bonds_angstrom": {"As87–Ga96": 3.55, "In95–As103": 3.67, "As100–As103": 3.97, "As103–Al171": 2.91, "Al171–O191": 2.93, "Al184–O214": 2.59}, "largest_move_of_a_host_atom_angstrom": {"within 5 Å": 1.57, "beyond": 0.25}, "included_correction_for_periodic_images_eV": 0.02}, {"charge": "0", "net_spin_moment_mu_B": 1, "atoms": [{"atom": "N248", "bonds_angstrom": {"As100": 1.812, "Al117": 1.891, "In93": 2.134}, "bond_angles_degrees": [111.1, 116.2, 132.7], "iao_charge": -0.95}, {"atom": "As100", "bonds_angstrom": {"N248": 1.812, "As97": 2.531, "Ga92": 2.545}, "bond_angles_degrees": [95.2, 105.9, 117.7], "iao_charge": 0.38, "iao_charge_in_the_clean_stack": -0.14}, {"atom": "As103", "bonds_angstrom": {"Al171": 2.446, "Ga96": 2.467, "In95": 2.621}, "bond_angles_degrees": [115.6, 117.7, 123.4], "iao_charge": -0.14, "iao_charge_in_the_clean_stack": -0.18}, {"atom": "In93", "bonds_angstrom": {"N248": 2.134, "As101": 2.63, "As87": 2.697, "As82": 2.721}, "bond_angles_degrees": [96.3, 98.1, 101.9, 108.1, 120.6, 129.4], "iao_charge": 0.48, "iao_charge_in_the_clean_stack": 0.26}, {"atom": "O134", "bonds_angstrom": {"Al150": 1.788, "Al165": 1.804, "Al161": 1.846}, "bond_angles_degrees": [94.4, 119.2, 128.7], "iao_charge": -0.91, "iao_charge_in_the_clean_stack": -0.88}, {"atom": "Al199", "bonds_angstrom": {"O239": 1.894, "O202": 1.895, "O201": 1.904, "O232": 1.906, "O212": 1.94}, "iao_charge": 1.35, "iao_charge_in_the_clean_stack": 1.34}, {"atom": "Al184", "bonds_angstrom": {"O215": 1.703, "O187": 1.734, "O172": 1.749, "O221": 1.782}, "bond_angles_degrees": [90.2, 92.7, 97.5, 116.3, 123.8, 131.6], "iao_charge": 1.38, "iao_charge_in_the_clean_stack": 1.35}, {"atom": "O214", "bonds_angstrom": {"Al179": 1.771, "Al135": 1.85, "Al113": 1.873}, "bond_angles_degrees": [105.9, 123.3, 125.4], "iao_charge": -0.89, "iao_charge_in_the_clean_stack": -0.86}], "distances_across_the_defect_angstrom": {"As100–As103": 4.78}, "new_bonds_angstrom": {"In93–N248": 2.13, "As97–As100": 2.53, "As100–N248": 1.81, "Al117–N248": 1.89, "O137–Al138": 2.23, "Al199–O201": 1.9}, "broken_bonds_angstrom": {"In93–As100": 3.26, "As100–As103": 4.78, "O134–Al199": 2.45, "Al184–O214": 2.9}, "largest_move_of_a_host_atom_angstrom": {"within 5 Å": 1.71, "beyond": 0.41}, "hirshfeld_spins": {"As103": 0.67}, "hyperfine_couplings_MHz": [{"atom": "As103", "isotope": "As-75", "isotropic": 93.7, "principal_values": [-138.2, -133.8, 553.0]}, {"atom": "As87", "isotope": "As-75", "isotropic": 94.8, "principal_values": [82.8, 84.9, 116.8]}, {"atom": "Ga78", "isotope": "Ga-69", "isotropic": 71.9, "principal_values": [63.4, 63.7, 88.7]}, {"atom": "In95", "isotope": "In-115", "isotropic": -77.8, "principal_values": [-80.1, -78.1, -75.3]}], "localised_orbitals": [{"eV": 0.69, "spin": "down", "filling": 0.0, "share_on_the_near_atoms": 0.76, "largest_shares": {"As103": 0.55}}], "included_correction_for_periodic_images_eV": -0.03, "near_atoms_angstrom": {"N248": [-0.14, 1.29, 0.49], "As100": [-1.84, 0.72, 0.23], "In93": [0.74, 1.93, -1.35], "Al117": [0.52, 1.2, 2.26], "O145": [1.96, -0.02, 1.93], "As103": [1.98, -2.0, -0.72], "Ga92": [-2.34, -0.6, -1.89], "Al171": [1.92, -1.77, 1.71], "O232": [-0.21, 0.24, 3.71], "As87": [2.32, 0.58, -3.06], "O220": [2.07, 2.32, 2.57], "O201": [-0.44, 2.47, 3.25], "As97": [-3.16, 2.76, -0.45], "In95": [0.48, -3.92, -1.7], "As101": [2.4, 3.72, -0.37], "Ga96": [3.89, -1.02, -1.93], "H105": [-3.97, -1.93, 0.71], "O246": [1.9, -3.78, 1.61], "As82": [-0.78, 3.15, -3.26], "As99": [-4.34, -1.66, -0.73], "O191": [3.76, -2.12, 2.22], "Al179": [-0.59, 4.1, 2.89], "Al113": [-3.5, 3.19, 1.91], "Al199": [-0.2, 1.68, 4.96], "O214": [-2.18, 4.48, 2.22], "Al114": [3.65, -3.88, 1.78], "Al135": [-1.95, -5.71, 1.24], "O202": [0.98, 0.69, 6.06], "O212": [0.91, 3.17, 5.5], "O239": [-1.42, 2.74, 5.95], "O172": [-0.71, 5.05, 4.42], "O134": [-1.38, 0.37, 6.67], "Al150": [-2.51, -0.99, 6.34], "O215": [-3.03, -4.73, 4.37], "Al161": [0.18, 0.35, 7.65], "Al184": [-2.31, 5.57, 4.9], "Al165": [-2.02, 1.87, 7.44], "O187": [-3.77, 4.69, 5.21], "O221": [-1.82, 5.52, 6.62]}}, {"charge": "−1", "net_spin_moment_mu_B": 0, "atoms": [{"atom": "N248", "bonds_angstrom": {"As100": 1.744, "Al119": 1.853, "Al117": 1.954}, "bond_angles_degrees": [88.5, 114.7, 156.3], "iao_charge": -1.01}, {"atom": "As100", "bonds_angstrom": {"N248": 1.744, "Ga92": 2.53, "As97": 2.659, "In93": 2.696}, "bond_angles_degrees": [97.2, 97.4, 105.9, 112.6, 117.4, 121.8], "iao_charge": 0.59, "iao_charge_in_the_clean_stack": -0.14}, {"atom": "As103", "bonds_angstrom": {"Al171": 2.413, "Ga96": 2.446, "In95": 2.589}, "bond_angles_degrees": [107.1, 108.1, 114.2], "iao_charge": -0.39, "iao_charge_in_the_clean_stack": -0.18}, {"atom": "Al119", "bonds_angstrom": {"O151": 1.808, "O170": 1.822, "N248": 1.853, "O232": 1.854}, "bond_angles_degrees": [87.8, 99.8, 102.1, 105.5, 118.7, 136.9], "iao_charge": 1.32, "iao_charge_in_the_clean_stack": 1.39}, {"atom": "O195", "bonds_angstrom": {"Al178": 1.686, "Al150": 1.766}, "bond_angles_degrees": [121.9], "iao_charge": -0.95, "iao_charge_in_the_clean_stack": -0.9}], "distances_across_the_defect_angstrom": {"As100–As103": 3.65}, "new_bonds_angstrom": {"As97–As100": 2.66, "As100–N248": 1.74, "Al117–N248": 1.95, "Al119–N248": 1.85}, "broken_bonds_angstrom": {"As100–As103": 3.65, "Al119–O195": 3.0}, "largest_move_of_a_host_atom_angstrom": {"within 5 Å": 1.07, "beyond": 0.17}, "localised_orbitals": [{"eV": -0.25, "spin": "both", "filling": 1.0, "share_on_the_near_atoms": 0.64, "largest_shares": {"As103": 0.38}}], "included_correction_for_periodic_images_eV": 0.1}], "higher_forms_with_the_passivant": {"charge +1": {"r²SCAN": [{"eV_higher": 0.09, "net_spin_moment_mu_B": 0, "new_bonds_angstrom": {"As87–As103": 2.6, "In95–N248": 2.25, "As97–As100": 2.51, "As103–N248": 1.83, "Al171–N248": 1.81}, "broken_bonds_angstrom": {"As87–Ga96": 3.45, "As100–As103": 4.58, "As103–Al171": 3.24, "Al171–O191": 3.02}}, {"eV_higher": 0.33, "net_spin_moment_mu_B": 0, "new_bonds_angstrom": {"As87–N248": 1.85, "Ga96–N248": 1.89, "As97–As100": 2.5, "As103–N248": 1.93}, "broken_bonds_angstrom": {"As87–Ga96": 3.39, "As100–As103": 4.38, "Al184–O214": 2.6}}, {"eV_higher": 0.41, "net_spin_moment_mu_B": 0, "new_bonds_angstrom": {"In93–N248": 2.27, "As97–As100": 2.51, "As100–N248": 1.89, "As103–O246": 2.01, "Al117–N248": 2.04, "Al171–N248": 1.87, "O219–Al236": 2.24}, "broken_bonds_angstrom": {"In93–As100": 3.36, "As100–As103": 4.89, "Al171–O191": 3.87, "Al171–O246": 2.96}}, {"eV_higher": 0.67, "net_spin_moment_mu_B": 0, "new_bonds_angstrom": {"In93–N248": 2.14, "As97–As100": 2.55, "As100–N248": 1.81, "Al117–N248": 1.9, "Al199–O201": 1.93}, "broken_bonds_angstrom": {"In93–As100": 3.27, "As100–As103": 4.79, "O134–Al199": 2.39, "Al184–O214": 2.93}}, {"eV_higher": 0.7, "net_spin_moment_mu_B": 0, "new_bonds_angstrom": {"In93–N248": 2.27, "As97–As100": 2.61, "As100–N248": 1.97, "As103–N248": 2.09, "Al117–N248": 2.21}, "broken_bonds_angstrom": {"In93–As100": 3.32, "As100–As103": 3.41}}, {"eV_higher": 0.74, "net_spin_moment_mu_B": 0, "new_bonds_angstrom": {"In93–N248": 2.14, "As97–As100": 2.58, "As100–N248": 1.81, "Al117–N248": 1.95}, "broken_bonds_angstrom": {"In93–As100": 3.28, "As100–As103": 4.6}}, {"eV_higher": 0.93, "net_spin_moment_mu_B": 0, "new_bonds_angstrom": {"Ga92–N248": 1.97, "In93–N248": 2.19, "As100–N248": 1.75}, "broken_bonds_angstrom": {"Ga92–As100": 2.9, "In93–As100": 3.5, "Al184–O214": 2.56}}, {"eV_higher": 1.13, "net_spin_moment_mu_B": 0, "new_bonds_angstrom": {"In93–N248": 2.2, "As100–N248": 1.92, "As103–N248": 2.0, "Al117–N248": 2.09}, "broken_bonds_angstrom": {"In93–As100": 3.55, "In95–As103": 3.34, "Ga96–As103": 3.68}}]}, "charge 0": {"HSE06": [{"eV_higher": 0.03, "net_spin_moment_mu_B": 1, "new_bonds_angstrom": {"As97–As100": 2.63, "As100–N248": 1.75, "Al117–N248": 1.96, "Al119–N248": 1.87}, "broken_bonds_angstrom": {"As100–As103": 4.24, "Al119–O195": 3.01}}], "r²SCAN": [{"eV_higher": 0.04, "net_spin_moment_mu_B": 1, "new_bonds_angstrom": {"As97–As100": 2.67, "As100–N248": 1.75, "Al117–N248": 1.97, "Al119–N248": 1.87}, "broken_bonds_angstrom": {"As100–As103": 4.21, "Al119–O195": 2.96}}, {"eV_higher": 0.09, "net_spin_moment_mu_B": 1, "new_bonds_angstrom": {"In93–N248": 2.28, "As97–As100": 2.53, "As100–N248": 1.89, "Al117–N248": 2.02, "Al171–N248": 1.92}, "broken_bonds_angstrom": {"In93–As100": 3.34, "As100–As103": 4.85, "Al171–O191": 3.72, "Al171–O246": 3.03}}, {"eV_higher": 0.13, "net_spin_moment_mu_B": 1, "new_bonds_angstrom": {"In93–N248": 2.13, "As97–As100": 2.59, "As100–N248": 1.8, "Al117–N248": 1.92}, "broken_bonds_angstrom": {"In93–As100": 3.27, "As100–As103": 4.63}}, {"eV_higher": 0.18, "net_spin_moment_mu_B": 1, "new_bonds_angstrom": {"As100–N248": 1.88, "As103–N248": 1.83, "Al171–N248": 1.86}, "broken_bonds_angstrom": {"As100–As103": 3.44, "As103–Al171": 2.9}}, {"eV_higher": 0.27, "net_spin_moment_mu_B": 1, "new_bonds_angstrom": {"As97–As100": 2.77, "As100–N248": 1.72, "Al117–N248": 1.88}, "broken_bonds_angstrom": {"As100–As103": 4.09}}, {"eV_higher": 0.41, "net_spin_moment_mu_B": 1, "new_bonds_angstrom": {"In93–N248": 2.23, "As97–As100": 2.48, "As100–N248": 1.78, "Al117–N248": 1.91, "Al199–O201": 1.92}, "broken_bonds_angstrom": {"In93–As100": 3.13, "As100–As103": 4.21, "Al184–O214": 2.92}}, {"eV_higher": 0.46, "net_spin_moment_mu_B": 1, "new_bonds_angstrom": {"In93–N248": 2.22, "As100–N248": 1.79, "Al117–N248": 1.91, "Al199–O201": 1.95}, "broken_bonds_angstrom": {"In93–As100": 3.05, "O134–Al199": 2.31, "Al184–O214": 2.89}}, {"eV_higher": 0.73, "net_spin_moment_mu_B": 1, "new_bonds_angstrom": {"Ga92–N248": 1.9, "In93–N248": 2.16, "As100–N248": 1.77}, "broken_bonds_angstrom": {"Ga92–As100": 3.13, "In93–As100": 3.2}}, {"eV_higher": 1.07, "net_spin_moment_mu_B": 1, "new_bonds_angstrom": {"In93–N248": 2.14, "As100–N248": 1.85, "As103–N248": 1.87}, "broken_bonds_angstrom": {"In93–As100": 3.42, "As100–As103": 3.1}}]}, "charge −1": {"r²SCAN": [{"eV_higher": 0.17, "net_spin_moment_mu_B": 0, "new_bonds_angstrom": {"In93–N248": 2.28, "As97–As100": 2.55, "As100–N248": 1.89, "As103–Al114": 2.65, "Al117–N248": 2.02, "Al171–N248": 1.95}, "broken_bonds_angstrom": {"In93–As100": 3.33, "As100–As103": 5.1, "Al171–O191": 3.62, "Al171–O246": 3.2}}, {"eV_higher": 0.23, "net_spin_moment_mu_B": 0, "new_bonds_angstrom": {"As100–N248": 1.88, "As103–N248": 1.95, "Al119–O228": 2.11, "Al171–N248": 1.79}, "broken_bonds_angstrom": {"As100–As103": 3.64, "Al171–O191": 3.16}}, {"eV_higher": 0.28, "net_spin_moment_mu_B": 0, "new_bonds_angstrom": {"In93–N248": 2.11, "As97–As100": 2.58, "As100–N248": 1.79, "Al117–N248": 1.9}, "broken_bonds_angstrom": {"In93–As100": 3.27, "As100–As103": 4.21}}, {"eV_higher": 0.32, "net_spin_moment_mu_B": 0, "new_bonds_angstrom": {"In93–N248": 2.11, "As100–N248": 1.79, "Al117–N248": 1.89}, "broken_bonds_angstrom": {"In93–As100": 3.22}}, {"eV_higher": 0.88, "net_spin_moment_mu_B": 0, "new_bonds_angstrom": {"Ga92–N248": 1.88, "In93–N248": 2.1, "As100–Al117": 2.63, "As100–N248": 1.82}, "broken_bonds_angstrom": {"Ga92–As100": 3.08, "In93–As100": 3.29}}]}}, "charges_tried_and_not_held_with_the_passivant": {"r²SCAN": {"+3": "the charge or a change of bonds went elsewhere in the stack", "+2": "the charge or a change of bonds went elsewhere in the stack", "−2": "the charge or a change of bonds went elsewhere in the stack", "−3": "the charge or a change of bonds went elsewhere in the stack"}}, "run_times": ["r²SCAN relaxation in our DFT code, 10 runs (247 atoms): 98 to 838 s each on 16 vCPUs (AMD EPYC).", "search of the defect's forms with the learned potential PET-MAD, 4 runs (247 to 248 atoms): 222 to 452 s each on 16 vCPUs (AMD EPYC, Intel Xeon).", "r²SCAN single point with a search for lower states in our DFT code, 3 runs (247 atoms): 100 to 141 s each on 32 vCPUs (AMD EPYC).", "r²SCAN rough single points on the proposed forms in our DFT code, 9 runs (247 to 248 atoms): 52 to 248 s each on 16 vCPUs (AMD EPYC, AMD EPYC 9755, Intel Xeon, Intel Xeon 6975P-C).", "relaxations with a learned potential, and not DFT, 10 runs (247 to 248 atoms): 6 to 13 s each on one shared H100.", "HSE06 relaxation in our DFT code, 4 runs (247 atoms): 217 to 1,009 s each on 32 vCPUs (AMD EPYC).", "HSE06 single point with a search for lower states in our DFT code, 3 runs (247 atoms): 49 to 54 s each on one H200.", "HSE06 single point with a search for lower states in our DFT code, 4 runs (247 to 248 atoms): 52 to 60 s each on one H100.", "r²SCAN relaxation in our DFT code, 57 runs (247 to 248 atoms): 15 to 69 s each on one H100.", "r²SCAN single point with a search for lower states in our DFT code, 4 runs (248 atoms): 15 to 18 s each on one H100.", "HSE06 relaxation in our DFT code, 6 runs (248 atoms): 23 to 47 s each on one H100.", "HISS single point with a search for lower states in our DFT code, 4 runs (247 atoms): 69 to 81 s each on one H200.", "TASK single point with a search for lower states in our DFT code, 4 runs (247 atoms): 102 to 189 s each on 32 vCPUs (AMD EPYC, Intel Xeon).", "HISS single point with a search for lower states in our DFT code, 3 runs (248 atoms): 70 to 86 s each on one H100.", "TASK single point with a search for lower states in our DFT code, 3 runs (248 atoms): 21 to 23 s each on one H100."]}